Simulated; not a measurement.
{"formula": "La4Rh3", "space_group": "I-43d", "property": "barrier to an atom's migration", "of": {"atom": "La", "mechanism": "interstitial", "path": "the easiest"}, "method": {"name": "a search for hops in the learned potential PET-MAD, which gave no path to be calculated in r²SCAN", "program": "UPET 0.3.1 and ASE 3.30", "known_error": "For self-interstitials in our tests, plain r²SCAN was within 0.06 eV of the measured barrier in four pure metals, and 0.8 eV above it in platinum."}, "notes": ["Within one search, any second potential only recalculates the energies, with no atom moved, and its figures aren't given here."], "structure": {"cell": {"a": 8.989}, "sites": [["La", "16c", 0.0535, 0.0535, 0.0535], ["Rh", "12a", 0.375, 0, 0.25]], "relaxed_in": "r²SCAN", "starting_structure": "a measured one from the Crystallography Open Database"}, "values": {"barrier_eV": null}, "ground_state": {"method": "r²SCAN", "program": "dft", "energy_above_hull_meV_per_atom": 0, "magnetic_order": "none"}, "notes_on_the_results": {"notes": ["No barrier is given, since in the learned potential PET-MAD the atoms round the interstitial rearrange too far for it to be followed from site to site. That rests on structures that the potential relaxed and DFT didn't."]}, "run_times": {"this_property": ["The learned potential PET-MAD, relaxations and nudged elastic bands for an interstitial's hops, unfinished (57 atoms): 54 s on 16 vCPUs (Intel Xeon)."]}}